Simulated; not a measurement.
{"formula": "C13H8AgF3N4O3S2", "space_group": "P-1", "property": "orbital make-up of the electronic states", "method": {"name": "r²SCAN+rVV10, with Löwdin's projections of the states", "program": "our DFT code", "known_error": "In our tests on 61 crystals, our DFT code and VASP agreed within 0.05 eV on a centre and 1 point on a share nine times in ten, but another choice of orbitals often changes a share by 10 to 60% of itself, and typically moves a centre by 0.1 eV, or by 0.3 for an early metal's d and 0.7 for a metal's p."}, "notes": ["Our DFT code projects the states on free atoms' orbitals, made orthogonal by Löwdin's method, and our own script averages over energy, so counts and shares are approximate.", "A shell's centre is the mean energy of the middle 80% of its filled states, over all its element's atoms, and its marks are the means around their 10% and 90% points. Its count includes its share of the bonds, so a formally empty shell has one too.", "Energies are from the valence-band top, and states are counted down to −12 eV. A shell may have gaps between its marks, so its centre is a mean and needn't be a level. Weight in a distant band can pull a mark far out, and the centre too.", "The shares of the highest filled and the lowest empty state are means over any states that are degenerate with them. Those within 0.3 eV can differ, since a flatter band nearby can outweigh that state.", "The rest of the states lies in shells that aren't named, such as most elements' outer s, or in no orbital, as between the atoms. Most metals' empty p shells aren't projected on, so their neighbours' counts and shares take in part of that weight.", "The remaining notes are on the crystal's structure and ground state.", "r²SCAN+rVV10 puts Cu's and Ag's filled d levels too high, so such a compound's gap is typically 0.6 to 1.1 eV too narrow, and can close."], "caution": "Some of these results are doubtful; see the notes after them.", "structure": {"cell": {"a": 6.378, "b": 10.561, "c": 11.235, "alpha": 83.86, "beta": 90.35, "gamma": 85.07}, "sites": [["Ag", "1a", 0, 0, 0], ["Ag", "1g", 0, 0.5, 0.5], ["C", "2i", 0.0931, 0.2794, 0.0857], ["C", "2i", 0.2196, 0.636, 0.8269], ["C", "2i", 0.2346, 0.091, 0.5802], ["C", "2i", 0.2689, 0.512, 0.2744], ["C", "2i", 0.2981, 0.2181, 0.0592], ["C", "2i", 0.386, 0.2355, 0.9455], ["C", "2i", 0.3903, 0.9148, 0.8767], ["C", "2i", 0.3944, 0.5987, 0.7521], ["C", "2i", 0.3968, 0.6461, 0.6313], ["C", "2i", 0.4144, 0.1408, 0.1493], ["C", "2i", 0.4164, 0.8242, 0.0728], ["C", "2i", 0.4308, 0.3875, 0.4361], ["C", "2i", 0.4345, 0.4829, 0.2004], ["O", "2i", 0.0283, 0.1186, 0.7767], ["O", "2i", 0.1322, 0.7777, 0.4111], ["O", "2i", 0.1747, 0.3068, 0.6739], ["N", "2i", 0.0318, 0.6476, 0.9917], ["N", "2i", 0.2083, 0.6, 0.9422], ["N", "2i", 0.2652, 0.4645, 0.3903], ["N", "2i", 0.3053, 0.8984, 0.9856], ["H", "2i", 0.1321, 0.5734, 0.2401], ["H", "2i", 0.27, 0.7096, 0.5879], ["H", "2i", 0.3011, 0.2926, 0.8719], ["H", "2i", 0.2963, 0.9761, 0.8099], ["H", "2i", 0.3426, 0.8135, 0.1596], ["H", "2i", 0.3551, 0.1221, 0.2391], ["H", "2i", 0.4264, 0.5208, 0.1069], ["H", "2i", 0.423, 0.3513, 0.5297], ["S", "2i", 0.0057, 0.7358, 0.7711], ["S", "2i", 0.0551, 0.1967, 0.6638], ["F", "2i", 0.1733, 0.9726, 0.588], ["F", "2i", 0.2393, 0.1356, 0.4641], ["F", "2i", 0.4319, 0.0837, 0.6242]], "relaxed_in": "r²SCAN+rVV10", "starting_structure": "a measured one from the Crystallography Open Database"}, "values": {"filled_shells": {"Ag 4d": {"electrons_per_atom": 9.8, "centre_eV": -1.99, "lower_mark_eV": -3.6, "upper_mark_eV": -0.7}, "C 2p": {"electrons_per_atom": 2.5, "centre_eV": -5.56, "lower_mark_eV": -10.0, "upper_mark_eV": -1.7}, "O 2p": {"electrons_per_atom": 4.9, "centre_eV": -3.47, "lower_mark_eV": -7.0, "upper_mark_eV": -1.3}, "N 2p": {"electrons_per_atom": 3.4, "centre_eV": -4.63, "lower_mark_eV": -9.7, "upper_mark_eV": -1.4}, "H 1s": {"electrons_per_atom": 0.7, "centre_eV": -6.34, "lower_mark_eV": -10.2, "upper_mark_eV": -3.8}, "S 3p": {"electrons_per_atom": 2.6, "centre_eV": -4.87, "lower_mark_eV": -8.8, "upper_mark_eV": -2.0}, "F 2p": {"electrons_per_atom": 5.1, "centre_eV": -6.55, "lower_mark_eV": -10.0, "upper_mark_eV": -4.7}}, "shares_within_0.3_eV_of_the_valence_band_top_percent": {"Ag 4d": 51, "N 2p": 16, "O 2p": 5, "C 2p": 5, "H 1s": 2, "the rest": 20}, "shares_within_0.3_eV_of_the_conduction_band_bottom_percent": {"C 2p": 60, "N 2p": 23, "S 3p": 12, "Ag 4d": 1, "the rest": 3}, "shares_of_the_highest_filled_state_percent": {"Ag 4d": 50, "N 2p": 16, "O 2p": 8, "C 2p": 5, "H 1s": 2, "the rest": 19}, "shares_of_the_lowest_empty_state_percent": {"C 2p": 63, "N 2p": 19, "S 3p": 15, "the rest": 3}}, "ground_state": {"method": "r²SCAN+rVV10", "program": "our DFT code", "energy_above_hull_meV_per_atom": 316, "magnetic_order": "none"}, "notes_on_the_results": {"notes": ["What a shell has below the lowest energy that is counted, as in the 2s bands of N, O and F, is left out, so its count can be short. That limit may run through a band here, so the marks and centres of H 1s and F 2p may depend on it.", "The remaining notes are on the crystal's structure and ground state.", "Its volume ends 6% smaller than in the measured structure from which it began. The calculation leaves out thermal and zero-point expansion."]}, "run_times": {"this_property": ["Our DFT code, r²SCAN+rVV10 single point with density of states (68 atoms, 36 k-points, 270-point k-mesh for the density of states): 4.3 min on 16 vCPUs (AMD EPYC)."]}}